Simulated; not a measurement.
{"formula": "Mg3AgAu12", "space_group": "P4/mmm", "property": "plasma frequency and Fermi velocity", "method": {"name": "r²SCAN", "program": "The DFT code and BoltzTraP2 26.3.1", "known_error": "In our tests on 28 metals, its plasma frequencies missed the measured ones by 13% in the median and were mostly too high, most of all in the magnets Fe and FeSn, at 1.7 and 2.6 times the measured."}, "notes": ["BoltzTraP2 interpolated the bands from 3174 irreducible k-points. The sums over the Fermi surface are at 300 K, without spin–orbit coupling. The plasma frequency is Drude's, unscreened. All electrons are taken to have one mean free path λ, which isn't calculated. Correlations that make electrons heavier are left out."], "structure": {"cell": {"a": 4.116, "c": 16.361}, "sites": [["Mg", "1a", 0, 0, 0], ["Mg", "2g", 0, 0, 0.2507], ["Ag", "1b", 0, 0, 0.5], ["Au", "1c", 0.5, 0.5, 0], ["Au", "1d", 0.5, 0.5, 0.5], ["Au", "2h", 0.5, 0.5, 0.2488], ["Au", "4i", 0, 0.5, 0.1246], ["Au", "4i", 0, 0.5, 0.3728]], "relaxed_in": "r²SCAN", "starting_structure": "a calculated one from the Alexandria database"}, "values": {"plasma_frequency_eV": 7.43, "rms_fermi_velocity_1e5_m_per_s": 11.3, "resistivity_times_mean_free_path_1e-16_ohm_m2": 10.4, "lowest_plasma_frequency_eV": 7.22, "highest_plasma_frequency_eV": 7.53, "resistivity_times_mean_free_path_along_best_axis_1e-16_ohm_m2": 10.2, "resistivity_times_mean_free_path_along_worst_axis_1e-16_ohm_m2": 10.9}, "ground_state": {"method": "r²SCAN", "program": "dft", "energy_above_hull_meV_per_atom": 12, "magnetic_order": "none"}, "notes_on_the_results": {"notes": ["The plasma frequency is 7.53 eV in the ab plane and 7.22 along c, with a root mean square of 7.43. On their own k-mesh, these sums have 0.29 states per eV and atom at the Fermi level.", "The resistivity times λ is 10.2 × 10⁻¹⁶ Ω m² in the ab plane and 10.9 along c, with a harmonic mean of 10.4."]}, "run_times": {"this_property": ["r²SCAN single point with band energies, 17 runs (16 atoms, 196 k-points): from 16 s (bands at 40 k-points) to 70 s (bands at 320 k-points) on 16 vCPUs, summing to 12 min.", "BoltzTraP2, band interpolation and Boltzmann transport, 5 runs (16 atoms, 10 bands): from 15 s (40 irreducible k-points) to 25 s (1,224 irreducible k-points) on 4 vCPUs (AMD EPYC), summing to 93 s.", "BoltzTraP2, band interpolation and Boltzmann transport (16 atoms, 10 bands, 3,174 irreducible k-points): 69 s on 32 vCPUs (AMD EPYC).", "Together these used 3.9 vCPU-hours."]}}